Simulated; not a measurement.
{"molecule": "BF3(PMe3)", "what": "How trifluoro(trimethylphosphine)boron ionises, takes up an electron and breaks into ions, in the gas", "formula": "C3H9BF3P", "ligands": {"PMe3": "trimethylphosphine"}, "about": "Each species is calculated as one molecule in vacuum, in its lowest form found. Molecules are chosen to fill series, and some have never been made.", "series": ["The ions of MF3(PMe3), in the gas", "The ions of B(PMe3)X3, in the gas", "The ions of BF3L (L neutral), in the gas", "Ions by the loss of F from MF3(PMe3), in the gas", "Ions by the loss of X from B(PMe3)X3, in the gas", "Ions by the loss of F from BF3L (L neutral), in the gas", "Ions by the loss of PMe3 from MF3(PMe3), in the gas", "Ions by the loss of PMe3 from B(PMe3)X3, in the gas", "Ions by the loss of L from BF3L (L neutral), in the gas"], "method": {"program": "PySCF 2.15.1, with density fitting. Our own code converges most of its orbitals, by direct minimisation, moves the atoms, and does some of its sums in a faster order.", "structures": "Relaxed in ωB97X-D3(BJ) and def2-TZVP (def2-SVP on C and H past 12 atoms), with core potentials beyond Kr, and with diffuse s and p functions for an anion. Differences of its forces gave the harmonic vibrations. Hirshfeld's charges and spins rest on spherical, spin-restricted Hartree–Fock atoms in their ground configurations, with fractional fillings.", "search": "A neutral's shapes, conformers and spins were searched with the learned potential OrbMol-v2, and then with DFT. Each ion was relaxed in its likely spins, first in def2-SVP, from the neutral's structure, from forms that the potential proposed and, with up to 8 atoms, from stretched and bent ones. It's the lowest form that any start reached, even if its bonds changed. Other isomers weren't searched for, and may lie lower. For BF2(PMe3)⁻, a low form with other bonds that the search had passed over was then tried in ωB97M-V. Whatever its spin, such a further form is given only if, with the shared terms, it's over 0.05 eV below the first in ωB97M-V, and below it in another functional too.", "energies": "Differences of single points on those structures, with all electrons and scalar relativity (X2C), in x2c-TZVPPall with diffuse s, p and d functions (on H, x2c-TZVPall with a diffuse s). Each electronic state is the lowest found in ωB97X-D3(BJ), and the other methods start from it. Open shells are unrestricted, and so is a singlet where that was found to lower it. The main method is ωB97M-V, whose VV10 term is added after convergence, and B2GP-PLYP is a double hybrid. Each species has the spin that is lowest in ωB97M-V, unless all three other functionals put another lower. PBE0, and r²SCAN more so, tend to spread a hole or an extra electron too widely, which makes such ions too stable. An anion counts only if it holds its electron, in ωB97M-V and at its own structure, since the energy of one that doesn't depends on the basis.", "CCSD(T)": "On BHandHLYP's determinant of the same state, in x2c-QZVPPall with diffuse s to f functions (on H, x2c-TZVPPall with diffuse s and p). The empty orbitals are cut to the natural ones with fillings over about 10⁻⁴, and MP2 adds the rest. The valence is correlated, with the outer core of groups 1 to 12 and the filled d shell of groups 13 and 14. It isn't extrapolated to a complete basis.", "shared_terms": "Every method's value includes the same spin–orbit shift, from two-component X2C with Boettger's screening, in a split-valence basis, with 30% exact and 70% non-collinear Slater exchange, whose spin part is scaled where a transition metal's spin would otherwise change. In tests that scaling itself lowered a state by up to 0.14 eV (2% of an ionisation energy), and which states had it isn't recorded. The shift can also miss much of a degenerate level's lowering, which matters most in small radicals of heavy metals. Adiabatic values and thresholds are for 0 K, with the same unscaled zero-point energies. Vertical ones have none. An affinity is positive where the anion lies below the neutral.", "neutrals_whose_search_was_refined_in_PBE0-D3(BJ)_in_dft": ["BF3(PMe3)", "BF3", "PMe3"]}, "checks_against_measurements": ["On 58 measured vertical ionisation energies of main-group molecules (all closed-shell, and mostly halides, hydrides and organics), ωB97M-V is off by a mean of 0.14 eV (1.3%), which passes the limit of 3% that was set beforehand, as do its trends. It had no case like this one, so this counts as unchecked.", "On 34 measured adiabatic ionisation energies of main-group molecules (mostly small hydrides, halides and alkyls, and none of Ga, In, Sn or Zn), ωB97M-V is off by a mean of 0.16 eV (1.6%), which passes the limit of 3% that was set beforehand, as do its trends. It had no case like this one, so this counts as unchecked.", "On 16 measured thresholds of dissociative ionisation (of halomethanes, three hydrides and three carbonyls), ωB97M-V is off by a mean of 0.25 eV (2.1%), which passes the limit of 3% that was set beforehand, as do its trends. It had no case like this one, so this counts as unchecked.", "Vertical affinities and the other thresholds have no check of their own."], "check_of_the_search": "120 of these molecules, of up to 25 atoms, were drawn at random and calculated again from other starts, with twice the search. Of 63 main-group ones, 59 kept their ionisation energies and adiabatic affinity within 0.05 eV (about 0.5% of an ionisation energy), and in 1 a value changed by over 0.2 eV or only one search found the ion. Of 57 with a transition metal, 54 kept their ionisation energies and adiabatic affinity within 0.05 eV (about 0.5% of an ionisation energy), and in none a value changed by over 0.2 eV or only one search found the ion.", "check_in_a_second_code": "Psi4 1.11 repeated ωB97M-V's single points for 56 small molecules drawn at random, from its own first guess and with no search for the electronic state. Of 99 adiabatic ionisation energies and affinities, 88 agree within 0.02 eV (about 0.2% of an ionisation energy, or 1% of an affinity), and 9 differ by over 0.1 eV. In 8 of those Psi4's total energies are the higher, as they would be if it stopped in a higher state. The median difference is 0.3 meV. ", "doubts": ["Some of these results are doubtful; see the notes after them."], "ionisation": {"vertical_ionisation_energy": {"eV": {"ωB97M-V": 10.19, "PBE0-D3(BJ)": 10.0, "r²SCAN-D4": 9.74, "B2GP-PLYP-D3(BJ)": 10.24, "CCSD(T)": 10.42}, "agreement": "They agree on its sign, and span 0.68 eV (7% of ωB97M-V's).", "of_which_eV": {"spin–orbit": 0.0}}, "adiabatic_ionisation_energy": {"the_ion_is": "loosely held pieces", "eV": {"ωB97M-V": 8.31, "PBE0-D3(BJ)": 8.23, "r²SCAN-D4": 8.14, "B2GP-PLYP-D3(BJ)": 8.22, "CCSD(T)": 8.33}, "agreement": "They agree on its sign, and span 0.19 eV (2% of ωB97M-V's).", "of_which_eV": {"zero-point": -0.04, "spin–orbit": 0.0}}, "the_ion's_relaxation_from_the_neutral's_structure_in_ωB97M-V_eV": -1.85, "the_orbital_that_is_emptied_in_ωB97M-V": {"percent_on": {"P 3p": 38, "F 2p": 30, "C 2p": 10, "H 1s": 7, "P 3s": 5}, "rms_radius_Å": 1.9, "without_that_electron_it_is_a": "doublet"}, "notes": ["BF3(PMe3)⁺ has 1 stretched or broken B–P bond (3.80 Å). Without the long bond, its pieces are BF3 (Hirshfeld charge +0.05) and C3H9P (Hirshfeld charge +0.95).", "A spectrum is unlikely to show the adiabatic value, since that form is so unlike the neutral, and a barrier may lie between them."]}, "attachment": {"notes": ["At the neutral's structure, BF3(PMe3)⁻ isn't bound in these calculations, so no vertical affinity is given.", "No form of BF3(PMe3)⁻ was found that holds its electron and lies less than 1 eV above BF3(PMe3), in ωB97X-D3(BJ) and without zero-point energy.", "With its dipole of 7.1 D in ωB97M-V, the neutral probably does hold an electron at its own structure, in a diffuse orbital, by up to a few tenths of an eV."]}, "breaking": {"a_threshold_is": "The least energy that an electron has to bring, for two parts at rest in their lowest forms. An ion can appear later than that, since no barrier or rate of breaking is calculated, and attachment happens only at the molecule's resonances, which aren't calculated either. A negative threshold means that the step gives out energy. To break a bond into neutrals or an ion pair, an electron usually has to excite the molecule first, which can take several eV more than the energy given. Only the breaks that are listed were calculated, and another, such as one within a ligand or the loss of H2 or HX, may need less.", "breaks": [{"parts": [{"species": "BF2(PMe3)", "name": "difluoro(trimethylphosphine)boron", "spins": {"BF2(PMe3)": "doublet", "BF2(PMe3)⁺": "singlet", "BF2(PMe3)⁻": "singlet"}, "in_ωB97M-V_eV": {"adiabatic ionisation energy": 4.77, "adiabatic electron affinity, to BF2(PMe3)⁻ (as loosely held pieces)": 0.56}, "notes": ["BF2(PMe3)⁻ has 1 stretched or broken B–P bond (4.59 Å). Without the long bond, its pieces are BF2 (Hirshfeld charge -0.83) and C3H9P (Hirshfeld charge -0.17).", "In the search's def2-SVP, the lowest form with the neutral's bonds is a singlet 0.3 eV higher, which may not be a minimum."]}, {"species": "F", "name": "fluorine atom", "spins": {"F": "doublet", "F⁺": "triplet", "F⁻": "singlet"}, "in_ωB97M-V_eV": {"adiabatic ionisation energy": 17.43, "adiabatic electron affinity": 3.34}}], "thresholds": [{"bond dissociation energy at 0 K": "BF3(PMe3) → BF2(PMe3) + F", "eV": {"ωB97M-V": 6.98, "PBE0-D3(BJ)": 6.69, "r²SCAN-D4": 6.74, "B2GP-PLYP-D3(BJ)": 6.91, "CCSD(T)": 6.98}, "agreement": "They agree on its sign, and span 0.29 eV (4% of ωB97M-V's).", "of_which_eV": {"zero-point": -0.11, "spin–orbit": 0.0}}, {"dissociative ionisation": "e⁻ + BF3(PMe3) → BF2(PMe3)⁺ + F + 2 e⁻", "eV": {"ωB97M-V": 11.76, "PBE0-D3(BJ)": 11.63, "r²SCAN-D4": 11.75, "B2GP-PLYP-D3(BJ)": 11.7, "CCSD(T)": 11.8}, "agreement": "They agree on its sign, and span 0.17 eV (1% of ωB97M-V's).", "of_which_eV": {"zero-point": -0.05, "spin–orbit": 0.0}, "dissociation_energy_of_BF3(PMe3)⁺_into_these_in_ωB97M-V_eV": 3.45}, {"dissociative ionisation": "e⁻ + BF3(PMe3) → BF2(PMe3) + F⁺ + 2 e⁻", "eV": {"ωB97M-V": 24.41, "PBE0-D3(BJ)": 24.12, "r²SCAN-D4": 24.26, "B2GP-PLYP-D3(BJ)": 24.28, "CCSD(T)": 24.31}, "agreement": "They agree on its sign, and span 0.29 eV (1% of ωB97M-V's).", "of_which_eV": {"zero-point": -0.11, "spin–orbit": 0.0}, "dissociation_energy_of_BF3(PMe3)⁺_into_these_in_ωB97M-V_eV": 16.1}, {"dissociative attachment": "e⁻ + BF3(PMe3) → BF2(PMe3)⁻ (as loosely held pieces) + F", "eV": {"ωB97M-V": 6.42, "PBE0-D3(BJ)": 6.58, "r²SCAN-D4": 6.68, "B2GP-PLYP-D3(BJ)": 6.59, "CCSD(T)": 6.46}, "agreement": "They agree on its sign, and span 0.26 eV (4% of ωB97M-V's).", "of_which_eV": {"zero-point": -0.21, "spin–orbit": 0.0}}, {"dissociative attachment": "e⁻ + BF3(PMe3) → BF2(PMe3) + F⁻", "eV": {"ωB97M-V": 3.65, "PBE0-D3(BJ)": 3.47, "r²SCAN-D4": 3.45, "B2GP-PLYP-D3(BJ)": 3.56, "CCSD(T)": 3.64}, "agreement": "They agree on its sign, and span 0.20 eV (5% of ωB97M-V's).", "of_which_eV": {"zero-point": -0.11, "spin–orbit": 0.0}}, {"ion pair": "e⁻ + BF3(PMe3) → BF2(PMe3)⁺ + F⁻ + e⁻", "eV": {"ωB97M-V": 8.42, "PBE0-D3(BJ)": 8.41, "r²SCAN-D4": 8.46, "B2GP-PLYP-D3(BJ)": 8.34, "CCSD(T)": 8.46}, "agreement": "They agree on its sign, and span 0.12 eV (1% of ωB97M-V's).", "of_which_eV": {"zero-point": -0.05, "spin–orbit": 0.0}}]}, {"parts": [{"species": "BF3", "name": "boron trifluoride", "spins": {"BF3": "singlet", "BF3⁺": "doublet", "BF3⁻": "doublet"}, "in_ωB97M-V_eV": {"adiabatic ionisation energy": 15.22, "adiabatic electron affinity": -0.58}}, {"species": "PMe3", "name": "trimethylphosphine", "spins": {"PMe3": "singlet", "PMe3⁺": "doublet"}, "in_ωB97M-V_eV": {"adiabatic ionisation energy": 7.79}, "notes": ["No form of PMe3⁻ was found that holds its electron and lies less than 1 eV above PMe3, in ωB97X-D3(BJ) and without zero-point energy."]}], "thresholds": [{"bond dissociation energy at 0 K": "BF3(PMe3) → BF3 + PMe3", "eV": {"ωB97M-V": 0.65, "PBE0-D3(BJ)": 0.78, "r²SCAN-D4": 0.77, "B2GP-PLYP-D3(BJ)": 0.67, "CCSD(T)": 0.62}, "agreement": "They agree on its sign, and span 0.16 eV (25% of ωB97M-V's).", "of_which_eV": {"zero-point": -0.04, "spin–orbit": 0.0}}, {"dissociative ionisation": "e⁻ + BF3(PMe3) → BF3⁺ + PMe3 + 2 e⁻", "eV": {"ωB97M-V": 15.87, "PBE0-D3(BJ)": 15.84, "r²SCAN-D4": 15.58, "B2GP-PLYP-D3(BJ)": 16.12, "CCSD(T)": 16.25}, "agreement": "They agree on its sign, and span 0.67 eV (4% of ωB97M-V's).", "of_which_eV": {"zero-point": -0.1, "spin–orbit": 0.0}, "dissociation_energy_of_BF3(PMe3)⁺_into_these_in_ωB97M-V_eV": 7.56}, {"dissociative ionisation": "e⁻ + BF3(PMe3) → BF3 + PMe3⁺ + 2 e⁻", "eV": {"ωB97M-V": 8.44, "PBE0-D3(BJ)": 8.35, "r²SCAN-D4": 8.28, "B2GP-PLYP-D3(BJ)": 8.35, "CCSD(T)": 8.47}, "agreement": "They agree on its sign, and span 0.19 eV (2% of ωB97M-V's).", "of_which_eV": {"zero-point": -0.06, "spin–orbit": 0.0}, "dissociation_energy_of_BF3(PMe3)⁺_into_these_in_ωB97M-V_eV": 0.13}, {"dissociative attachment": "e⁻ + BF3(PMe3) → BF3⁻ + PMe3", "eV": {"ωB97M-V": 1.23, "PBE0-D3(BJ)": 1.22, "r²SCAN-D4": 1.16, "B2GP-PLYP-D3(BJ)": 1.27, "CCSD(T)": 1.26}, "agreement": "They agree on its sign, and span 0.11 eV (9% of ωB97M-V's).", "of_which_eV": {"zero-point": -0.12, "spin–orbit": 0.0}}, {"ion pair": "e⁻ + BF3(PMe3) → BF3⁻ + PMe3⁺ + e⁻", "eV": {"ωB97M-V": 9.02, "PBE0-D3(BJ)": 8.79, "r²SCAN-D4": 8.67, "B2GP-PLYP-D3(BJ)": 8.95, "CCSD(T)": 9.11}, "agreement": "They agree on its sign, and span 0.44 eV (5% of ωB97M-V's).", "of_which_eV": {"zero-point": -0.13, "spin–orbit": 0.0}}]}], "notes": ["In ωB97M-V the lowest dissociative ionisation here is e⁻ + BF3(PMe3) → BF3 + PMe3⁺ + 2 e⁻, at 8.44 eV. It's the lowest in the other methods too.", "In ωB97M-V the lowest dissociative attachment here is e⁻ + BF3(PMe3) → BF3⁻ + PMe3, at 1.23 eV. It's the lowest in the other methods too."]}, "structures": [{"species": "BF3(PMe3)", "spin": "singlet", "in_ωB97X-D3(BJ)": {"parts": [{"part": "B", "count": 1, "Hirshfeld_charge_e": 0.16}, {"part": "F", "count": 3, "distances_Å": {"B–F": 1.385}, "Hirshfeld_charge_e": -0.22}, {"part": "PMe3", "count": 1, "distances_Å": {"B–P": 2.04}, "Hirshfeld_charge_e": 0.5}], "angles_degrees": {"F–B–F": [113], "F–B–P": [105, 106]}, "zero_point_energy_eV": 3.471, "atoms_Å": "B 0.000 0.000 0.000; F -0.531 -1.273 0.131; F 0.677 0.429 1.131; F -0.913 0.926 -0.478; C 2.733 -1.307 -1.005; P 1.425 -0.145 -1.452; C 2.225 1.442 -1.770; C 0.745 -0.707 -3.028; H 2.283 -2.296 -0.839; H 3.190 -0.974 -0.062; H 3.503 -1.376 -1.787; H 1.458 2.166 -2.081; H 2.678 1.802 -0.835; H 2.996 1.362 -2.550; H 0.276 -1.690 -2.879; H 1.522 -0.780 -3.804; H -0.033 0.000 -3.348"}}, {"species": "BF3(PMe3)⁺", "spin": "doublet", "⟨S²⟩_in_ωB97M-V": 0.75, "starts_relaxed": {"by the learned potential": 20, "by DFT": 3}, "in_ωB97X-D3(BJ)": {"parts": [{"part": "B", "count": 1, "Hirshfeld_charge_e": 0.44, "Hirshfeld_spin": 0.01}, {"part": "F", "count": 1, "distances_Å": {"B–F": 1.321}, "Hirshfeld_charge_e": -0.14, "Hirshfeld_spin": 0.0}, {"part": "F", "count": 1, "distances_Å": {"B–F": 1.302}, "Hirshfeld_charge_e": -0.12, "Hirshfeld_spin": 0.0}, {"part": "F", "count": 1, "distances_Å": {"B–F": 1.333}, "Hirshfeld_charge_e": -0.14, "Hirshfeld_spin": 0.01}, {"part": "PMe3", "count": 1, "distances_Å": {"B–P": 3.803}, "Hirshfeld_charge_e": 0.95, "Hirshfeld_spin": 0.98}], "angles_degrees": {"F–B–F": [117, 121, 122], "F–B–P": [51, 68, 165]}, "zero_point_energy_eV": 3.436, "atoms_Å": "B 0.000 0.000 0.000; F 0.214 -1.289 -0.197; F -0.882 0.434 0.855; F 0.733 0.853 -0.714; C 4.546 -1.757 -2.001; P 3.150 -0.638 -2.033; C 3.639 1.062 -2.288; C 1.879 -1.172 -3.171; H 4.202 -2.778 -1.779; H 5.267 -1.436 -1.236; H 5.035 -1.745 -2.991; H 2.756 1.713 -2.220; H 4.375 1.357 -1.527; H 4.092 1.156 -3.291; H 1.514 -2.168 -2.881; H 2.309 -1.220 -4.187; H 1.048 -0.454 -3.159"}}], "notes_on_the_results": {"doubts": ["ωB97M-V is 0.38 eV from CCSD(T) for e⁻ + BF3(PMe3) → BF3⁺ + PMe3 + 2 e⁻, so the main value is unsure."]}, "run_times": ["ωB97X-D3(BJ) relaxations of a neutral species, with its vibrations, and its single points in four functionals and with spin–orbit coupling, and its ions at that structure, its Hartree–Fock orbitals and its dipole in small fields, in PySCF, 2 runs (16 to 17 atoms): 623 to 698 s each on 8 vCPUs (AMD EPYC, Intel Xeon).", "CCSD(T) in a quadruple-zeta basis, in PySCF, 3 runs (17 atoms): 553 to 3,299 s each on 32 vCPUs (AMD EPYC, Intel Xeon).", "search over the ions' shapes, conformers and spins, with the learned potential OrbMol-v2, 4 runs (4 to 17 atoms): 15 to 132 s each on 4 vCPUs (AMD EPYC).", "ωB97X-D3(BJ) relaxations of a cation, with its vibrations, and its single points in four functionals and with spin–orbit coupling, in PySCF, 2 runs (16 to 17 atoms): 574 to 1,404 s each on 8 vCPUs (AMD EPYC).", "ωB97X-D3(BJ) relaxations of an anion, in PySCF (17 atoms): 235 s on 8 vCPUs (Intel Xeon).", "search over shapes, conformers and spins, with the learned potential OrbMol-v2 (16 atoms): 58 s on 4 vCPUs (AMD EPYC).", "CCSD(T) in a quadruple-zeta basis, in PySCF, 5 runs (16 atoms): 401 to 3,974 s each on 16 vCPUs (AMD EPYC, Intel Xeon).", "ωB97X-D3(BJ) relaxations of an anion, with its vibrations, and its single points in four functionals and with spin–orbit coupling, in PySCF (16 atoms): 696 s on 8 vCPUs (AMD EPYC).", "ωB97X-D3(BJ) relaxations of an anion, with a single point in ωB97M-V, in PySCF (16 atoms): 105 s on 4 vCPUs (AMD EPYC).", "ωB97X-D3(BJ) relaxations of a neutral species, with its vibrations, and its single points in four functionals and with spin–orbit coupling, and its ions at that structure, its Hartree–Fock orbitals and its dipole in small fields, in PySCF, 3 runs (1 to 13 atoms): 14 to 248 s each on 4 vCPUs (AMD EPYC).", "CCSD(T) in a quadruple-zeta basis, in PySCF, 3 runs (1 atoms): 7 to 8 s each on 4 vCPUs (AMD EPYC).", "ωB97X-D3(BJ) relaxations of a cation, with its vibrations, and its single points in four functionals and with spin–orbit coupling, in PySCF, 3 runs (1 to 13 atoms): 10 to 298 s each on 4 vCPUs (AMD EPYC).", "ωB97X-D3(BJ) relaxations of an anion, with its vibrations, and its single points in four functionals and with spin–orbit coupling, in PySCF, 2 runs (1 to 4 atoms): 13 to 126 s each on 4 vCPUs (AMD EPYC).", "CCSD(T) in a quadruple-zeta basis, in PySCF, 5 runs (4 to 13 atoms): 56 to 280 s each on 8 vCPUs (AMD EPYC).", "ωB97X-D3(BJ) relaxations of an anion, in PySCF (13 atoms): 48 s on 4 vCPUs (AMD EPYC)."]}